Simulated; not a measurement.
{"formula": "Ga2ZrF6", "space_group": "C2/m", "property": "Bader charges", "method": {"name": "r²SCAN+rVV10, with Bader's analysis of the density", "program": "our DFT code", "known_error": "In our tests on over 100 crystals, our DFT code's and VASP's mean charges of an element differed by 0.01 e in the median, and by about 0.3 e at most, in perchlorates, where our DFT code's match a calculation with all the electrons."}, "notes": ["A Bader charge is not an oxidation state: in a salt it's usually smaller, and in an alloy it also counts how the atoms share the space.", "Our own script averages the atoms' charges, and gives any maximum of the density on a bond between two like atoms of a non-metal or metalloid to those atoms.", "The remaining notes are on the crystal's structure and ground state.", "The gap of a halide in r²SCAN+rVV10 is typically 25 to 35% too narrow, by our tests."], "structure": {"cell": {"a": 9.456, "b": 5.629, "c": 5.795, "beta": 89.65}, "sites": [["Ga", "4i", 0.342, 0, 0.4289], ["Zr", "2a", 0, 0, 0], ["F", "4i", 0.135, 0, 0.2667], ["F", "8j", 0.1139, 0.2543, 0.8385]], "relaxed_in": "r²SCAN+rVV10", "starting_structure": "a calculated one from the Alexandria database"}, "values": {"mean_charges_e": {"Ga": 0.87, "Zr": 2.89, "F": -0.77}, "mean_basin_volumes_Å3": {"Ga": 22.9, "Zr": 9.9, "F": 16.2}}, "ground_state": {"method": "r²SCAN+rVV10", "program": "our DFT code", "energy_above_hull_meV_per_atom": 177, "magnetic_order": "none"}, "run_times": {"this_property": ["Our DFT code, r²SCAN+rVV10 single point with Bader charges (9 atoms, 240 k-points): 17 s on 4 vCPUs (AMD EPYC)."]}}